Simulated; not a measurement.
{"formula": "C18H16N4O", "space_group": "C2/c", "property": "spin–orbit splittings at the band edges", "method": {"name": "r²SCAN with spin–orbit coupling", "program": "dft", "known_error": "In our tests on 11 semiconductors with no atom heavier than tellurium, r²SCAN's split-off energies were typically 5% under the measured ones (in Carrier and Wei, arXiv:cond-mat/0403409), while its gaps are usually too narrow, and its spin splittings have had only one test against measurement (Sakano et al., arXiv:1205.3005)."}, "notes": ["The bands, and so the gap, were made self-consistent with spin–orbit coupling, with no atom moved.", "The crystal has an inversion, which with time reversal keeps every level twofold, so no band's spins are split.", "Coordinates of k are in the reciprocal axes of the conventional cell.", "The remaining notes are on the crystal's structure and ground state.", "In a crystal of molecules, the gap in r²SCAN+rVV10 was typically 35 to 45% narrower than by G₀W₀ in our tests."], "structure": {"cell": {"a": 20.37, "b": 9.306, "c": 8.223, "beta": 112.88}, "sites": [["C", "8f", 0.078, 0.1171, 0.0875], ["C", "8f", 0.0781, 0.3017, 0.9299], ["C", "8f", 0.1201, 0.0814, 0.9989], ["C", "8f", 0.1289, 0.2991, 0.6339], ["C", "8f", 0.1571, 0.215, 0.7854], ["C", "8f", 0.1655, 0.3123, 0.5235], ["C", "8f", 0.2222, 0.1458, 0.8256], ["C", "8f", 0.231, 0.2436, 0.5602], ["C", "8f", 0.2416, 0.3392, 0.2852], ["H", "8f", 0.0157, 0.3565, 0.1759], ["H", "8f", 0.0637, 0.0522, 0.1774], ["H", "8f", 0.0672, 0.4063, 0.8672], ["H", "8f", 0.0772, 0.3494, 0.5978], ["H", "8f", 0.1482, -0.0154, 0.9945], ["H", "8f", 0.1402, 0.3746, 0.4042], ["H", "8f", 0.191, 0.3943, 0.2486], ["H", "8f", 0.2448, 0.0811, 0.9441], ["O", "4e", 0, 0.4196, 0.25], ["N", "8f", 0.0525, 0.2546, 0.0444], ["N", "8f", 0.1197, 0.1998, 0.8974]], "relaxed_in": "r²SCAN+rVV10", "starting_structure": "a measured one from the Crystallography Open Database"}, "values": {"r²SCAN_gap_without_the_coupling_eV": 3.08, "r²SCAN_gap_with_the_coupling_eV": 3.08, "valence_top_at": "zone-boundary point k = (0.5, 0.5, −0.5)", "conduction_bottom_at": "near k = (0.94, 0.39, 0)", "valence_spin_splitting_meV": 0, "valence_spin_splitting_coefficient_α_eV_Å": 0, "conduction_spin_splitting_meV": 0, "conduction_spin_splitting_coefficient_α_eV_Å": 0}, "ground_state": {"method": "r²SCAN+rVV10", "program": "dft", "energy_above_hull_meV_per_atom": 193, "magnetic_order": "none"}, "notes_on_the_results": {"notes": ["Without the coupling, neither edge is a threefold level that lies clear of the other bands, so no split-off energy is given.", "The remaining notes are on the crystal's structure and ground state.", "Its volume ends 7% smaller than in the measured structure from which it began. The calculation leaves out thermal and zero-point expansion."]}, "run_times": {"this_property": ["r²SCAN single point, 2 runs (78 atoms): 9 s (16 k-points) and 31 s (60 k-points) on 16 vCPUs.", "r²SCAN single point with band energies, 3 runs (78 atoms, 16 k-points): from 17 s (bands at 30 k-points) to 26 s (bands at 59 k-points) on 16 vCPUs (AMD EPYC), summing to 68 s.", "r²SCAN+SOC single point with band energies (78 atoms, 16 k-points, with a search for the band edges over many further k-points): 37 s on 16 vCPUs (AMD EPYC).", "Together these used 39 vCPU-minutes."]}}